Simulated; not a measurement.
{"formula": "Na2YReN4", "space_group": "I2_12_12_1", "property": "relaxed structure and formation energy", "method": {"name": "r²SCAN", "program": "dft", "known_error": "On compounds other than oxides and halides in our tests, it missed measured formation enthalpies by 0.06 eV per atom and volumes by 1.6% on average. Its competing phases and elements may have used any of our builds. Put on one zero, their energies agreed within 0.13 meV per atom in nine of ten, but about one magnetic run in fifty ended in another state."}, "notes": ["A learned potential took the relaxation's first steps, and DFT finished it. No distortion of lower symmetry was looked for, except any that an order of spins or orbitals brings, so the crystal may be unstable against one.", "The values with spin–orbit coupling rest on a further run, with no atom moved. All the others leave it out.", "The hull is built from a list of measured and predicted phases of these elements, in the same method. Most of those were relaxed by a learned potential and then loosely by DFT, which in a few left the potential's cell as it was.", "In our tests the cohesive energies of 22 transition metals missed by 0.4 eV per atom on average, and a compound carries its elements' errors in proportion.", "A label such as Na1 counts that element's sites, in the structure's order.", "The formation energy is relative to bcc Na, hcp Y (ferromagnetic in r²SCAN, unlike the real metal; the moments lower that metal by about 40 meV per Y atom), hcp Re and N₂ molecules.", "Our list of phases has no other structure of this formula, so none was compared.", "The gap in r²SCAN is typically 20 to 30% too narrow, by our tests."], "values": {"formation_energy_eV_per_atom": -0.777, "energy_above_hull_meV_per_atom": 38, "cohesive_energy_eV_per_atom": 4.9, "band_gap_eV": 1.9, "gap_is_direct": false, "least_direct_gap_eV": 1.91, "density_g_per_cm3": 5.44, "volume_Å3_per_atom": 14.38, "magnetic_order": "none", "formation_energy_with_spin_orbit_eV_per_atom": -0.768, "band_gap_with_spin_orbit_eV": 1.89, "least_direct_gap_with_spin_orbit_eV": 1.91, "dimensions_of_bonding": 3, "is_polar": false, "nearest_neighbours_Å": {"Re–N": 1.8, "Y–N": 2.28, "Na–N": 2.31}, "neighbours": {"Na1": "6 N (2 at 2.41, 2 at 2.63 and 2 at 2.81 Å)", "Na2": "6 N (2 at 2.31, 2 at 2.59 and 2 at 2.92 Å, the nearest two 149° apart)", "Y": "6 N (2 at 2.28, 2 at 2.36 and 2 at 2.60 Å), 2 Re at 3.12 Å, 2 Na at 3.15 Å and 2 Y at 3.47 Å [YN₆ octahedron, uneven bonds, angles 70 to 111°]", "Re": "4 N (2 at 1.80 and 2 at 1.86 Å), 1 Na at 3.04 Å and 2 Y at 3.12 Å [ReN₄ tetrahedron, angles 101 to 126°]", "N1": "1 Re at 1.86 Å, 2 Y at 2.36 and 2.60 Å and 3 Na (1 at 2.59, 1 at 2.81 and 1 at 2.92 Å)", "N2": "1 Re at 1.80 Å, 1 Y at 2.28 Å and 3 Na (1 at 2.31, 1 at 2.41 and 1 at 2.63 Å)"}, "shortest_distances_of_other_pairs_Å": {"Na–Na": 3.12}, "lowest_mixture_of_other_formulas": [{"formula": "Na7Re2N7", "space_group": "P1", "share_of_atoms": 0.4, "formation_energy_eV_per_atom": -0.441, "structure_is_from": "our own calculations"}, {"formula": "NaReN2", "space_group": "P6_3/mmc", "share_of_atoms": 0.3, "formation_energy_eV_per_atom": -0.493, "structure_is_from": "our own calculations"}, {"formula": "YN", "space_group": "Fm-3m", "share_of_atoms": 0.25, "formation_energy_eV_per_atom": -1.959, "structure_is_from": "the Materials Project"}, {"formula": "N2", "space_group": "Pa-3", "share_of_atoms": 0.05, "formation_energy_eV_per_atom": -0.016, "structure_is_from": "the Materials Project"}], "energy_above_that_mixture_meV_per_atom": 38}, "structure": {"cell": {"a": 6.918, "b": 7.503, "c": 8.865}, "sites": [["Na", "4a", 0.0518, 0, 0.25], ["Na", "4b", 0.25, 0.7713, 0], ["Y", "4b", 0.25, 0.2366, 0], ["Re", "4a", 0.6122, 0, 0.25], ["N", "8d", 0.0102, 0.0255, 0.9351], ["N", "8d", 0.2289, 0.3105, 0.2489]], "relaxed_in": "r²SCAN", "before_relaxation": {"source": "a calculated one from the Alexandria database", "space_group": "I2_12_12_1", "cell": {"a": 7.008, "b": 7.656, "c": 8.869}, "sites": [["Na", "4a", 0.0486, 0, 0.25], ["Na", "4b", 0.25, 0.7769, 0], ["Y", "4b", 0.25, 0.2378, 0], ["Re", "4a", 0.6113, 0, 0.25], ["N", "8d", 0.0122, 0.0282, 0.9361], ["N", "8d", 0.2295, 0.3119, 0.2502]]}}, "notes_on_the_results": {"notes": ["Through its 6 N, Na1 shares edges with 6 Na, 4 Y and 1 Re, and corners with 4 Re. Through its 6 N, Na2 shares edges with 6 Na, 2 Y and 2 Re, and corners with 6 Y and 2 Re. Through its 6 N, Y shares edges with 6 Na, 2 Y and 2 Re, and corners with 6 Na and 2 Re. Through its 4 N, Re shares edges with 3 Na and 2 Y, and corners with 6 Na and 2 Y.", "No moments survive from a start with parallel spins.", "The band gap is indirect, from a point near k = (0.17, 0.17, 0) to Γ. At their nearest, the two edges' k-points lie 0.21 Å⁻¹ apart. The least direct gap lies at Γ. Here k is in the reciprocal axes of the conventional cell."]}, "run_times": {"relaxation_and_ground_state": ["The learned potential PET-MAD, first guess at the structure, which DFT may not use (16 atoms): 12 s on 4 vCPUs (AMD EPYC).", "r²SCAN single point, 3 runs (16 atoms): from 8 s (3×3×3 k-mesh) to 17 s (45 k-points, spin-polarised) on 4 vCPUs, summing to 35 s.", "r²SCAN relaxation (16 atoms, 45 k-points, 6 steps): 9 s on 4 vCPUs (AMD EPYC).", "r²SCAN single point with band energies, 2 runs (16 atoms, 45 k-points): 21 s (bands at 21 k-points) and 25 s (bands at 52 k-points) on 4 vCPUs (Intel Xeon).", "r²SCAN+SOC single point with band energies (16 atoms, 3×3×3 k-mesh, bands at 11 k-points): 14 s on 16 vCPUs (Intel Xeon).", "Together these used 11 vCPU-minutes."]}}